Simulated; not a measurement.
{"formula": "MgCrSi4O10", "space_group": "P4/ncc", "property": "refractive index and optical absorption", "method": {"name": "r²SCAN+U by independent particles, moved to HSE06's gap, without excitons, local fields, phonons or spin–orbit coupling", "program": "dft", "known_error": "We have no test on magnets, and in our tests on 54 other crystals with direct gaps over 1.2 eV, it missed the refractive index measured below the gap by 3% on average."}, "notes": ["In a magnet one shift for all transitions is crude, and those within an ion's own shell, which colour many such crystals, are missing.", "The onsets share the error of HSE06's gap. In our tests on 44 magnetic insulators of 3d metals, HSE06 missed the measured gap, mostly an edge of absorption, by 0.7 eV on average, and was usually too wide.", "The remaining notes are on the crystal's structure and ground state.", "In our tests on oxides, the gap in r²SCAN with a U missed measured ones by 0.5 eV on average, and was about as often too wide as too narrow.", "r²SCAN+U can choose the wrong magnetic order, or give one to a crystal that really has none."], "caution": "The crystal's structure or ground state is in some doubt; see the notes after the results.", "structure": {"origin_choice": 2, "cell": {"a": 7.235, "c": 14.729}, "sites": [["Mg", "4b", 0.75, 0.25, 0], ["Cr", "4c", 0.25, 0.25, 0.0693], ["Si", "16g", 0.0103, 0.5888, 0.1443], ["O", "8f", 0.5579, 0.4421, 0.25], ["O", "16g", 0.0002, 0.1909, 0.8757], ["O", "16g", 0.0178, 0.6648, 0.4253]], "relaxed_in": "r²SCAN+U (U = 1 eV on Cr)", "starting_structure": "a calculated one from the Materials Project"}, "values": {"refractive_index_at_long_wavelengths": 1.62, "electronic_permittivity": 2.61, "refractive_index_at_589_nm": 1.63, "birefringence_at_long_wavelengths": 0.003, "birefringence_at_589_nm": 0.005, "abbe_number": 62, "onset_of_direct_absorption_at_1_per_μm_eV": 4.99, "onset_above_band_gap_eV": 0.36, "onset_of_direct_absorption_at_10_per_μm_eV": 6.17, "direct_absorption_at_589_nm_per_μm": 0, "efficiency_of_an_ideal_solar_cell_0.5_μm_thick_by_direct_absorption_percent": 0.0}, "ground_state": {"method": "r²SCAN+U", "program": "dft", "energy_above_hull_meV_per_atom": 55, "magnetic_order": "antiferromagnetic", "kind_of_order_is_decided_in_this_method": false}, "notes_on_the_results": {"notes": ["Every transition is moved up by 1.07 eV, which makes the least direct gap 4.64 eV, as in HSE06. That is also its band gap, to within 0.02 eV.", "The transition across r²SCAN+U's least direct gap, at Γ, is weak: its Kane energy 2|p|²/m is 0.01 eV, as a mean over polarisations (0.02 across c and 0.00 along c). That is summed over the 5 transitions within about 0.03 eV of the lowest. The first transition at that point whose mean Kane energy is 1 eV or more lies 2.10 eV higher.", "Direct absorption that is under 1 per μm, but can still matter in a thick piece, begins at the least direct gap of 4.64 eV.", "The polarisations' onsets lie close together: their spread, from where one reaches 1 per μm to where all do, is 0.01 eV.", "Up to 12 eV, the mean ε₂, smoothed by 0.1 eV, has peaks of 0.55 at 6.2 eV, 1.0 at 7.2 eV, 1.7 at 8.8 eV and 3.1 at 11.7 eV.", "The remaining notes are on the crystal's structure and ground state.", "The lowest calculated mixture of competing phases rests on the fitted energy of Cr, with which that metal's compounds are usually off by 0.1 eV for each of its atoms, and seldom by over 0.3. Alloys and other metal-rich compounds of Cr are left out in r²SCAN+U, and one of them might lower the mixture.", "The magnetic order is undecided, since the lowest states are too close to rank with confidence.", "The gap depends on the order: in r²SCAN+U and on the same k-points, another state, with a net moment of 2.0 μB per formula unit, has a gap that is 0.12 eV narrower."]}, "run_times": {"this_property": ["HSE06 single point with band energies (64 atoms, 8 k-points, bands at 3 k-points, spin-polarised): 91 s on 32 vCPUs (AMD EPYC).", "r²SCAN+U single point with independent-particle optics, 2 runs (64 atoms, 75 k-points, spin-polarised): 1.7 min (1 k-point for the optics, 123 empty bands) and 24 min (193 empty bands, k·p interpolation between the k-points) on 16 vCPUs (AMD EPYC).", "Together these used 7.5 vCPU-hours."]}}